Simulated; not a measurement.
{"formula": "SrRhPdBi2", "space_group": "P2_1/m", "property": "surface energy and work function", "of": {"face": "(0 0 1)", "terminations": ["Sr, with Bi at 1.34 Å beneath it as cut", "Pd, with 2 Bi at 1.47 Å beneath it as cut"]}, "method": {"name": "r²SCAN+rVV10 on a slab", "program": "dft", "known_error": "In our r²SCAN tests, work functions were 0.2 eV too low on average and up to 0.7 (37 faces of 16 crystals), and five elements' mean surface energies within 21% of measurement; compounds' are untested."}, "notes": ["The surface stress is rough: in our test on one face of a metal, it went from 0.8 to 1.9 N/m with the mesh and the thickness.", "The cut breaks 17.6 Sr–Bi (3.65 to 3.78 Å), 17.6 Sr–Pd (3.62 to 3.67 Å) and 4.4 Pd–Bi (2.71 Å) bonds per nm², for the two new faces together.", "The slab's two sides differ, so its energy and stress are their means, and any pair of numbers is in the order of the terminations.", "The slab is bare and stoichiometric. A learned potential (PET-OMat) chose its cut and starting positions, from which r²SCAN+rVV10 relaxed it, with its middle held. A reconstruction may have been missed, and no other thickness was tried.", "The values leave out spin–orbit coupling."], "structure": {"cell": {"a": 4.847, "b": 4.697, "c": 10.801, "beta": 92.15}, "sites": [["Sr", "2e", 0.2371, 0.25, 0.2377], ["Rh", "2e", 0.8091, 0.25, 1.0014], ["Pd", "2e", 0.26, 0.25, 0.6358], ["Bi", "2e", 0.2913, 0.25, 0.8866], ["Bi", "2e", 0.7503, 0.25, 0.5031]], "relaxed_in": "r²SCAN+rVV10", "starting_structure": "a calculated one, made by putting other elements into a structure from the Materials Project or the Crystallography Open Database and relaxing it with the learned potential PET-OMat", "slab": {"atoms": 10, "thickness_A": 10.8, "surface_cell": {"a": 4.7, "b": 4.85, "gamma": 90.0}}}, "values": {"mean_surface_energy_J_per_m2": 0.98, "work_function_eV": [2.2, 4.31], "mean_tensile_surface_stress_averaged_over_directions_N_per_m": -0.2, "outer_atoms_move_out_from_slab_middle_A": [{"Sr": -0.36}, {"Pd": -0.2}]}, "ground_state": {"method": "r²SCAN+rVV10", "program": "dft", "energy_above_hull_meV_per_atom": 27, "magnetic_order": "none"}, "notes_on_the_results": {"notes": ["Another cut of this face gives 1.02 J/m², as the mean of its two sides."]}, "run_times": {"this_property": ["The learned potential PET-OMat, first guess at the structure, which DFT may not use (10 atoms): 11 s on 4 vCPUs (AMD EPYC).", "The learned potential PET-OMat, screening and relaxations of candidate slabs, 3 runs (at most 112 atoms): from 52 s (1 face) to 5.2 min (15 faces) on 16 vCPUs, summing to 7.1 min.", "r²SCAN+rVV10 relaxation in a fixed cell, 4 runs (cell with vacuum): from 34 s (10 atoms, 64 k-points, 4 steps) to 3.4 min (30 atoms, 32 k-points, 6 steps) on 16 vCPUs (Intel Xeon), summing to 6.2 min.", "r²SCAN+rVV10 single point, 8 runs: from 17 s (10 atoms, 840 k-points) to 2.0 min (20 atoms, 504 k-points) on 16 vCPUs, summing to 7.5 min.", "Together these used 5.6 vCPU-hours.", "These runs were for 4 cuts of its faces together."]}}